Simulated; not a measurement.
{"kind": "the pinning of a ferroelectric domain wall by a point defect", "material": "AlN", "phase": "wurtzite (P6₃mc), whose non-polar parent has flat hexagonal layers. That phase is assumed, and needn't be the stable one, nor switch in practice", "condition": "on its own relaxed lattice", "wall": "180° wall on (21-30), an IDB* with a kink every 2½ cells, whose step moves those kinks", "defect": "a vacancy of Al, with a charge of −3", "site": "at (0.333, 0.667, 0) of the non-polar parent's cell", "method": "Plane-wave PAW DFT at 0 K, with no applied field and no zero-point energy, in our DFT code, whose builds are named with the runs below. The main method is r²SCAN+rVV10, on whose forces the structures were relaxed. The periodic cell has 216 sites and two walls, and is 27 Å long. Its vectors are held at the clean cell's, midway through a step. The defect repeats every 8.2 Å along the wall, one to 82 Å², and every energy is for that area. A uniform background balances its charge, with no correction. Its images make a charged sheet, whose field can attract a wall that is more polarisable than a domain. One wall was put at 8 places, 1.0 Å apart. At each, the defect began on its own site, wherever the switching had carried that, and its diffusion wasn't searched. Deep in a domain the defect lies 8.5 Å or more from either wall. Each time DFT relaxed it, the learned potential PET-MAD then relaxed 11 shaken copies, and DFT tried the lowest other forms that it found, and those from the wall's other places, if any. A wall's stated distance leaves out any slide or lean of under a fifth of a step. At its lowest place, the host's moves and any empty site count from a clean cell whose wall lies only about there, which can shift them by 0.1 Å or more. A climbing elastic band joins each place to the next. It began on the clean wall's path, and on another too where PET-MAD found a lower one from other orders of the moving rows. The values in r²SCAN, PBEsol, LDA and HSE06 are single points on the main method's structures, stretched to each one's own lattice, which tend to agree better than separate relaxations would. Our DFT code's energies are on a shifted 2×2×1 k-mesh, at a cutoff of 540 eV (510 in HSE06). Its search for lower electronic states was on for each of those points, which were closed shells, without spin.", "numerical_checks": "For 55 cases in AlN, GaN and ZnO, a cell of 1.5 or 2 times the area, with longer columns, changed 54 bindings by 0.012 eV on average (7% of their mean size, and 0.15 eV at most, though some under 0.04 eV rose by half or more), and one by 0.22 eV, or 46% (GaN's N vacancy with a charge of +3, which took another form in the wider cell). But the barrier through the defect, less the clean wall's, fell in 46 of the 47 that have one, on average by about 100% of its mean size, and in nine enough to change its sign. For three defects in PbTiO₃, at 2.25 times the area, those two changes were 27% and 87%. For six at HfO₂'s Pbca wall, at twice the area, they were 7% and 104%, and for a charged vacancy the second changed sign. At another of HfO₂'s (010) walls three bindings fell by 8 to 38%, most for a charged vacancy that had held the wall partway through a step. So barriers, and such bindings, hold only for the cell that is named. Other walls of fluorites, and the niobates, hadn't been compared so. In 16 cases VASP's bindings on the same structures differed by 4% on average. Three times as many shaken copies changed none of 15 defects in AlN, HfO₂ and PbTiO₃ by over 1 meV, but shakes can miss a lower form altogether. Only fluorites can have had such starts, and the method says if they did. ", "series": ["The 180° wall on (21-30), an IDB* with a kink every 2½ cells, whose step moves those kinks, in AlN, on its own relaxed lattice, with a defect at (0.333, 0.667, 0) of the non-polar parent's cell, in a supercell of 216 sites, changing the defect", "The 180° wall on (21-30), an IDB* with a kink every 2½ cells, whose step moves those kinks, in AlN, with a vacancy of Al, with a charge of −3, at (0.333, 0.667, 0) of the non-polar parent's cell, changing the cell's width"], "lab_check": "No measured barrier or binding energy was found, nor any directly measured wall energy, so those are unchecked. The main method met five of six marks on walls' structure and gap, which were set beforehand. At GaN's (10-10) wall one domain's Ga layers lie 7.5 pm along c from the other's N layers, against a measured 8 ± 1 (7% less), and the wall expands by 4.7 pm, against 0 ± 4, which is the miss (1.7% of the planes' spacing; Labat et al., doi:10.1021/acsnano.5b03857). That plane is lower than (11-20), as is seen. The gap there is unchanged within 0.4%, where luminescence suggests a fall of 0.55% (arXiv:1607.04036). That met its mark only barely, so small changes of a gap shouldn't be trusted. In GaN with 31% Sc, the steps between facing columns are 2% larger for the metals, and 15% smaller for N, than those imaged in a film that its authors modelled at that share (arXiv:2312.08645).", "doubts": ["Some of these results are doubtful; see the notes after them."], "frame": "The wall lies in the xy plane, with the domain A above it and B below, and a step moves it upwards, so that B grows. From the non-polar parent, A's cations are shifted against its anions towards +x, and B's towards −x, and at a 90° wall both towards +z as well. A row is a line of atoms along x.", "meanings": "The binding energy is how far the lowest of the wall's places lies below the defect deep in the domain that it prefers. It's about zero or negative for a defect that repels the wall. The highest climb is the largest rise from any place to a later one as the wall passes, where steps beyond those calculated are taken to have the clean barrier.", "binding_energy_eV": {"r²SCAN+rVV10": 0.611, "r²SCAN": 0.59, "PBEsol": 0.602, "LDA": 0.622, "HSE06": 0.604}, "energy_deep_in_B_less_that_deep_in_A_eV": {"r²SCAN+rVV10": 0.0, "r²SCAN": 0.0, "PBEsol": 0.0, "LDA": 0.0, "HSE06": 0.0}, "clean_wall's_barrier_eV": {"r²SCAN+rVV10": 1.025, "r²SCAN": 1.027, "PBEsol": 0.94, "LDA": 0.976, "HSE06": 1.011}, "barrier_of_the_step_through_the_defect_upwards_and_downwards_eV": {"r²SCAN+rVV10": [0.269, 0.28], "r²SCAN": [0.289, 0.299], "PBEsol": [0.248, 0.258], "LDA": [0.246, 0.256], "HSE06": [0.288, 0.3]}, "highest_climb_to_pass_the_defect_upwards_and_downwards_eV": {"r²SCAN+rVV10": [1.839, 1.636], "r²SCAN": [1.823, 1.618], "PBEsol": [1.741, 1.547], "LDA": [1.802, 1.606], "HSE06": [1.825, 1.616]}, "agreement": "The methods agree on the sign of the defect's binding energy to the wall, and span 5% of the largest value. The methods agree on the sign of the barrier of the step through the defect, as the mean of its two directions, less the clean wall's, and span 8% of the largest value. The methods agree on the sign of the highest climb to pass the defect, in the harder direction, less the clean wall's barrier, and span 4% of the largest value.", "as_the_wall_passes": {"states": ["defect deep in A", "wall 3.4 Å below the defect", "top of band 1", "wall 2.4 Å below the defect", "top of band 2", "wall 1.4 Å below the defect", "top of band 3", "wall 0.3 Å below the defect", "top of band 4", "wall 0.7 Å above the defect", "top of band 5", "wall 1.7 Å above the defect", "top of band 6", "wall 2.7 Å above the defect", "top of band 7", "wall 3.7 Å above the defect", "defect deep in B"], "energies_eV": {"r²SCAN+rVV10": [0.0, -0.086, 1.02, 0.172, 0.445, -0.611, 0.404, -0.434, -0.164, -0.444, 0.591, 0.325, 1.228, 0.225, 1.091, -0.015, 0.0], "r²SCAN": [0.0, -0.09, 1.021, 0.175, 0.466, -0.59, 0.428, -0.409, -0.12, -0.419, 0.619, 0.331, 1.232, 0.229, 1.093, -0.017, 0.0], "PBEsol": [0.0, -0.067, 0.944, 0.167, 0.419, -0.602, 0.328, -0.442, -0.194, -0.452, 0.502, 0.303, 1.139, 0.211, 1.005, -0.008, 0.0], "LDA": [0.0, -0.069, 0.984, 0.174, 0.421, -0.622, 0.344, -0.459, -0.213, -0.469, 0.519, 0.313, 1.179, 0.218, 1.045, -0.008, 0.0], "HSE06": [0.0, -0.082, 1.01, 0.177, 0.466, -0.604, 0.398, -0.426, -0.137, -0.437, 0.59, 0.329, 1.221, 0.227, 1.079, -0.013, 0.0]}}, "in_r²SCAN+rVV10": {"clean_wall_energy_mJ_per_m2": 292, "single_domain": {"lattice_Å": {"a": 3.104, "c": 4.973}, "change_of_polarisation_as_the_wall_passes_by_Berry_phases_µC_per_cm2": 269.7}, "deep_in_A": {"a vacancy of Al": {"distances_of_the_nearest_counter_ions_from_the_empty_site_Å": [2.08, 2.14, 2.16, 2.16, 3.18]}, "furthest_move_of_a_host_atom": "N, by 0.28 Å"}, "deep_in_B": {"a vacancy of Al": {"distances_of_the_nearest_counter_ions_from_the_empty_site_Å": [2.08, 2.14, 2.16, 2.16, 3.18]}, "furthest_move_of_a_host_atom": "N, by 0.27 Å"}, "at_the_lowest_of_the_wall's_places": {"a vacancy of Al": {"distances_of_the_nearest_counter_ions_from_the_empty_site_Å": [2.0, 2.06, 2.08, 2.48, 3.17]}, "furthest_move_of_a_host_atom": "N, by 0.56 Å"}}, "from_the_last_filled_level_to_the_first_empty_one_on_the_k-mesh_deep_in_A_deep_in_B_and_at_the_lowest_place_eV": {"about": "The charged sheet bends the bands across this cell, which can narrow these by 1 eV or more, and in a squat cell its images can widen them. So they're neither the crystal's gap nor a lone defect's level.", "r²SCAN+rVV10": [2.54, 2.55, 2.57], "HSE06": [3.3, 3.31, 3.33], "with_the_walls_and_no_defect": {"r²SCAN+rVV10": 5.59, "HSE06": 6.35}}, "structure_in_r²SCAN+rVV10": {"about": "The atoms within 3.9 Å of the defect at the lowest of the wall's places, in Å from it.", "atoms": ["N -0.625 1.874 0.331", "N -0.054 -0.646 -1.952", "N -0.630 -1.328 1.470", "N 2.474 -0.059 -0.118", "Al 1.732 -0.597 -1.700", "Al -2.423 1.687 0.288", "Al -2.423 -1.176 1.281", "Al 0.004 2.290 1.949", "Al 0.006 -0.622 2.968", "Al 2.498 1.720 0.275", "Al 2.494 -1.206 1.293", "Al -0.014 2.898 -0.995", "Al -0.001 -2.933 0.977", "N -3.171 -0.007 0.031", "Al -0.656 -2.304 -2.113", "Al -0.679 0.566 -3.078", "N 1.918 2.311 2.002", "N -0.565 1.141 3.384", "N 1.917 -0.609 3.027", "Al -3.149 -0.604 -1.720", "N 1.920 2.915 -1.050", "N -0.544 -3.542 -0.724", "N 1.907 -2.970 0.985", "N -0.105 2.328 -2.834"]}, "notes_on_the_results": {"doubts": ["Band 2 has more humps than its images resolve, so a lower form or path may have been missed.", "Band 5 has more humps than its images resolve, so a lower form or path may have been missed."]}, "run_times": ["r²SCAN+rVV10 relaxation of the unit cell in our DFT code, with starts or steps proposed by the learned potential PET-MAD, and its Berry phases (4 atoms): 26 s on 8 vCPUs (AMD EPYC).", "r²SCAN+rVV10 relaxations and elastic bands of a clean wall in our DFT code, with starts or steps proposed by the learned potential PET-MAD (108 atoms): 710 s on 8 vCPUs (AMD EPYC).", "r²SCAN+rVV10 single points in our DFT code, with a search for lower electronic states, 3 runs (108 to 216 atoms): 142 to 767 s each on 8 vCPUs (AMD EPYC).", "r²SCAN+rVV10 relaxations and elastic bands of the clean wall in the defect's cell, in our DFT code, with starts or steps proposed by the learned potential PET-MAD (216 atoms): 2,170 s on 16 vCPUs (AMD EPYC).", "r²SCAN+rVV10 relaxations of the defect with the wall at one place, in our DFT code, with starts or steps proposed by the learned potential PET-MAD, 10 runs (215 atoms): 160 to 247 s each on 8 vCPUs (AMD EPYC).", "r²SCAN+rVV10 relaxations in our DFT code, where the defect's forms at the wall's places differed, from each other's (215 atoms): 596 s on 8 vCPUs (AMD EPYC).", "r²SCAN+rVV10 elastic bands of one step of the wall, in our DFT code, with starts or steps proposed by the learned potential PET-MAD, 7 runs (215 atoms): 764 to 1,695 s each on 8 vCPUs (AMD EPYC).", "r²SCAN relaxation of the unit cell in our DFT code, with starts or steps proposed by the learned potential PET-MAD, and its Berry phases (4 atoms): 22 s on 8 vCPUs (AMD EPYC).", "r²SCAN single points in our DFT code, with a search for lower electronic states, 2 runs (215 to 216 atoms): 356 to 791 s each on 8 vCPUs (AMD EPYC).", "PBEsol relaxation of the unit cell in our DFT code, with starts or steps proposed by the learned potential PET-MAD, and its Berry phases (4 atoms): 20 s on 8 vCPUs (AMD EPYC).", "PBEsol single points in our DFT code, with a search for lower electronic states, 2 runs (215 to 216 atoms): 223 to 475 s each on 8 vCPUs (AMD EPYC).", "LDA relaxation of the unit cell in our DFT code, with starts or steps proposed by the learned potential PET-MAD, and its Berry phases (4 atoms): 17 s on 8 vCPUs (AMD EPYC).", "LDA single points in our DFT code, with a search for lower electronic states, 2 runs (215 to 216 atoms): 212 to 461 s each on 8 vCPUs (AMD EPYC).", "HSE06 relaxation of the unit cell in our DFT code, with starts or steps proposed by the learned potential PET-MAD (4 atoms): 19 s on 8 vCPUs (AMD EPYC).", "HSE06 single points in our DFT code, with a search for lower electronic states, 2 runs (215 to 216 atoms): 95 to 183 s each on one H200."]}